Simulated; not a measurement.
{"formula": "LiCuCO3", "space_group": "P2_1/c", "property": "point defect", "of": {"defect": "Zn on Li's site"}, "method": {"name": "HSE06 supercell at one k-point, with the atoms held where r²SCAN left them after a search in PBEsol, and corrected for its size", "program": "VASP 6.6.1, with our DFT code for the band gap and the permittivities, and pydefect 0.10.1 for the correction"}, "notes": ["Charges from +1 to −3 were calculated, in a supercell of 144 atoms whose images lie 9.3 Å apart. There, at one mean-value k-point, away from Γ, VASP relaxed 20 defect structures with PBEsol, and then, with r²SCAN, the best at each charge that the defect held. A relaxation stops, often at its first step in the second functional, once it is predicted to gain under 4 meV more in the first or 8 meV in the second, and that gain is counted. One that runs out of steps may have up to 50 meV left. The size correction (after Kumagai and Oba) uses a static permittivity of 6.3 to 9.9 by axis.", "Only the nearest neighbours are listed, so longer bonds may be left out.", "The remaining notes are on the crystal's structure and ground state.", "r²SCAN binds monovalent Cu in oxides too weakly against divalent Cu and the metal, by about 0.1 eV for each Cu atom in our test against measurement. So it makes Cu₂O unstable against CuO and Cu, though the real one is stable.", "r²SCAN puts Cu's and Ag's filled d levels too high, so such a compound's gap is typically 0.8 to 1.5 eV too narrow, and can close."], "caution": "Some of these results are doubtful; see the notes after them.", "structure": {"cell": {"a": 4.636, "b": 3.035, "c": 16.637, "beta": 95.21}, "sites": [["Li", "4e", 0.1754, 0.2492, 0.0609], ["Cu", "4e", 0.2976, 0.67, 0.7225], ["C", "4e", 0.2844, 0.17, 0.3831], ["O", "4e", 0.142, -0.0033, 0.3202], ["O", "4e", 0.1524, 0.2425, 0.445], ["O", "4e", 0.4417, 0.7386, 0.6177]], "relaxed_in": "r²SCAN", "starting_structure": "a calculated one from the Alexandria database"}, "values": {"host_band_gap_eV": 3.56, "stable_charges": [1, -1, -3], "transition_levels": [{"charges": "+1/-1", "above_valence_band_eV": 2.07, "below_conduction_band_eV": 1.49}, {"charges": "-1/-3", "above_valence_band_eV": 2.62, "below_conduction_band_eV": 0.94}]}, "ground_state": {"method": "r²SCAN", "program": "our DFT code", "energy_above_hull_meV_per_atom": 35, "magnetic_order": "none"}, "notes_on_the_results": {"notes": ["VASP then ran HSE06 on five of the defect's structures and on the perfect cell, with the atoms held. Those are the states that were stable in r²SCAN or might become so, and the hybrid hasn't tested any other charge. The valence-band top is the perfect cell's highest level, moved by r²SCAN's step from its k-point to the true top, and the gap of 3.6 eV is HSE06's by our DFT code.", "As the Fermi level rises through the gap, the defect's charge goes from +1 to −1, then −3. (+1/−1) lies 2.07 eV above the valence-band top and 1.49 eV below the conduction-band bottom. It takes more than one electron at once (negative U), and there the charge 0 lies 0.48 eV higher. (−1/−3) lies 2.62 eV above the valence-band top and 0.94 eV below the conduction-band bottom. It takes more than one electron at once (negative U), and there the charge −2 lies 0.36 eV higher.", "Counting from the valence-band top, the study from r²SCAN's energies, in the same gap, has (+1/−1) at 2.13 eV; (−1/−3) at 2.64 eV.", "At a charge of +1, it has 5 O at 1.95 to 2.10 Å, where Li had 5 O at 1.92 to 2.16 Å. At a charge of −1, it has 3 O at 2.00 to 2.23 Å and 1 Cu at 2.35 Å, where Li had 5 O at 1.92 to 2.16 Å (of which 2 O are now 3.11 to 3.15 Å away), and lies 1.3 Å off the site, and 2 O atoms have moved 0.7 to 0.9 Å off their sites. At a charge of −3, it has 3 O at 1.99 to 2.35 Å and 1 Cu at 2.33 Å, where Li had 5 O at 1.92 to 2.16 Å (of which 2 O are now 2.52 to 3.09 Å away), and lies 0.8 Å off the site, and 4 O atoms have moved 0.8 to 1.0 Å off their sites.", "At a charge of −3 at least one starting structure didn't settle, or rearranged the whole cell, and is left out.", "In the study in r²SCAN, the last electron at a charge of −3 is bound hardly more deeply, if at all, than one that traps itself in the perfect crystal, which gains 0.86 eV with its self-interaction avoided. So it may belong or pass to the host, and that charge may not be stable. HSE06 often makes so wide a gap too narrow, by a few tenths of an eV or, in the widest, by over 2 eV, so levels may lie further from one edge or both than is given, and one just inside the true gap may be missed.", "The remaining notes are on the crystal's structure and ground state.", "Learned potentials relaxed some other structures of this formula and put them higher, and DFT didn't calculate them, so one may still be lower."], "on_the_method": {"known_error": "Twenty donors' levels were 0.13 eV from measured ones on average, but the eight deeper than 0.1 eV were 0.3 off and the worst 1.2."}}, "run_times": {"this_property": ["Our DFT code, r²SCAN single point (24 atoms, 40 k-points): 17 s on 4 vCPUs (Intel Xeon).", "Our DFT code, HSE06 single point with band energies (24 atoms, 50 k-points, bands at 1 k-point): 60 s on 16 vCPUs (AMD EPYC).", "Our DFT code, r²SCAN single point with band energies (24 atoms, 100 k-points, bands at 4 k-points): 6 s on 16 vCPUs (AMD EPYC).", "Our DFT code, r²SCAN DFPT Γ-point phonons, permittivity and Born charges with their ground state (24 atoms, 70 k-points, further k-points of its own for the field's response): 49 s on 16 vCPUs (AMD EPYC).", "pydefect, finite-size charge corrections, 26 runs: 2 to 4 s each on 4 vCPUs, summing to 79 s.", "Its runs, timed or not, include those on the perfect crystal, and the semilocal search for the defect's structures."]}}